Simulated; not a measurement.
{"formula": "Sn5O2(PO4)2", "space_group": "P-1", "property": "band gap under pressure", "method": {"name": "r²SCAN, from cells of slightly less and more volume with the shape and atoms relaxed, at 0 K", "program": "dft", "known_error": "In our tests of r²SCAN on nine mostly stiff crystals without moments, the gap's dE/d ln V was on average 1.0 eV from the measured one and its dE/dP 7 meV per GPa, though a soft crystal's error per GPa can be many times that."}, "notes": ["The slopes leave out spin–orbit coupling, which can change them.", "The remaining notes are on the crystal's structure and ground state.", "The gap in r²SCAN is typically 20 to 30% too narrow, by our tests."], "values": {"gap_slope_with_pressure_meV_per_GPa": -153, "gap_slope_with_log_volume_eV": 2.61, "least_direct_gap_slope_with_log_volume_eV": 2.61, "hydrostatic_bulk_modulus_GPa": 17.0}, "structure": {"cell": {"a": 7.209, "b": 7.233, "c": 12.994, "alpha": 88.56, "beta": 86.54, "gamma": 61.73}, "sites": [["Sn", "2i", -0.0023, 0.3064, 0.3349], ["Sn", "2i", 0.062, 0.7664, 0.3684], ["Sn", "2i", 0.1964, 0.194, 0.8819], ["Sn", "2i", 0.325, 0.6928, 0.1249], ["Sn", "2i", 0.4432, 0.7828, 0.6414], ["P", "2i", 0.0617, 0.8029, 0.8954], ["P", "2i", 0.4768, 0.2385, 0.6223], ["O", "2i", 0.061, 0.7084, 0.212], ["O", "2i", 0.0792, 0.7089, 0.0062], ["O", "2i", 0.1112, 0.6266, 0.8172], ["O", "2i", 0.1154, 0.9093, 0.6494], ["O", "2i", 0.1673, 0.025, 0.1144], ["O", "2i", 0.2232, 0.8839, 0.8808], ["O", "2i", 0.3194, 0.4737, 0.6134], ["O", "2i", 0.3473, 0.7908, 0.3051], ["O", "2i", 0.3582, 0.1197, 0.6655], ["O", "2i", 0.4105, 0.8519, 0.4824]], "relaxed_in": "r²SCAN", "starting_structure": "a calculated one from the Materials Project"}, "ground_state": {"method": "r²SCAN", "program": "dft", "energy_above_hull_meV_per_atom": 0, "band_gap_eV": 3.03, "band_gap_with_spin_orbit_eV": 3.01, "magnetic_order": "none"}, "notes_on_the_results": {"notes": ["With 2% less and more volume (steps of 0.02 in ln V), and the shape and atoms relaxed, the pressure changes by +0.37 and −0.31 GPa, which is a bulk modulus of 17.0 GPa. Each 1% of volume changes a by 0.33%, b by 0.31% and c by 0.33%, and the angles too.", "The r²SCAN gap changes by −52 meV when squeezed and by +53 meV when stretched, so dE/d ln V is 2.61 eV and dE/dP is −153.4 meV per GPa.", "The gap stays direct, so the least direct gap has nearly the same slope."]}, "run_times": {"this_property": ["r²SCAN relaxation in a fixed cell, 11 runs (34 atoms, 75 k-points): from 57 s (4 steps) to 2.5 min (8 steps) on 16 vCPUs (AMD EPYC), summing to 17 min.", "r²SCAN single point with band energies, 3 runs (34 atoms, 18 k-points, bands at 37 k-points): 18 to 23 s each on 16 vCPUs (AMD EPYC), summing to 63 s.", "Together these used 4.9 vCPU-hours."]}}